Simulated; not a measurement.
{"material": "amorphous Mg₀.₆Y₀.₄O₁.₂ on 4H-SiC", "family": "amorphous insulators on GaN and silicon carbide", "design": {"channel": "4H-SiC", "host": "Mg", "guest": "Y", "share": 0.4, "nitrogen": 0}, "what": "band alignment of amorphous Mg₀.₆Y₀.₄O₁.₂ on 4H-SiC(0001)", "method": "The line-up is the mean of 10 stacks in r²SCAN, and the insulator's edges are the median of 6 vibrating cells in dielectric-dependent PBE0. All were quenched with the learned potential PET-MAD. The channel's edges are HSE06's, with spin–orbit coupling. The code is our DFT code, but for the channel's lattice and spin–orbit shift and the permittivity, which are VASP's. The interfaces are abrupt, with no interlayer. A stack has a gap if r²SCAN gives it over 0.3 eV at its one k-point. The others are averaged in, and the barriers are unsound if they are the majority. The optical permittivity is from r²SCAN in VASP.", "check_against_measurements": {"summary": "Barriers for holes were compared with 18 photoemission values from three groups, mostly of simple oxides on GaN. A change of insulator within one group's values was 0.63 eV off, against 1.03 eV for predicting no change, but among the metal oxides alone it was hardly better than predicting no change. Barriers for electrons failed the same check (1.6 eV off, no better than no change), and oxynitrides, the interface's own dipole and the other properties are unchecked.", "properties": {"barrier for holes": {"bar": "missed, with an error in a change of 0.63 eV, where 0.5 was allowed and predicting no change gives 1.03", "least_change_taken_as_resolved": "0.65 eV"}}, "failed": {"barrier for electrons": "an error in a change of 1.63 eV, against a bar of 0.50 and 1.60 for predicting no change"}}, "known_limit": "Against 12 measured cases on GaN and SiC, ten of this method's conduction edges were within about 0.8 eV, as often high as low. MgO's was about 3 eV too low, and that of an oxide of Al and Ti 1.5 eV too high. So a change in the barrier for electrons between insulators was no better than predicting none.", "caveats": ["By our own rule, a cell is partly crystallised if its cations' strongest Bragg peak is over half a perfect crystal's. Glassy ones have 0.15 to 0.4 of it, and some lie between.", "The hybrid's gaps of these glasses can miss those of real films by about 2 eV either way. Silica's is 9.9 eV against a measured 8.9 (Afanas'ev and Stesmans, 2000), and MgO's barriers on GaN are 2.3 eV for holes and 0.1 for electrons, against a measured 1.2 and 2.8 (Supardan and colleagues, 2019)."], "why_null": "On GaN, this method put the conduction edge about 3 eV too low for MgO, and 1.5 eV too high for an oxide of Al and Ti, so it gives no barrier for electrons for insulators like those.", "percent_of_stacks_with_a_gap": 100.0, "channel_gap_ev": 3.137, "values": {"electron_barrier_ev": null, "hole_barrier_ev": 2.668, "insulator_gap_ev": 5.739, "density_g_cm3": 3.967, "optical_permittivity": 3.34}, "standard_errors_of_sampling": {"electron_barrier_ev": null, "hole_barrier_ev": 0.106, "insulator_gap_ev": 0.119, "density_g_cm3": 0.017, "optical_permittivity": 0.013}, "partly_crystallised_but_counted_with_the_rest": {"stacks": "0 of 10", "cells_of_the_glass": "0 of 6"}, "definitions": "The barrier for holes is the channel's valence edge less the insulator's, and that for electrons is the insulator's conduction edge less the channel's. By our own rule, the glass's valence edge passes over one filled level for every 20 anions, which in oxides usually puts it 0.2 to 0.7 eV under the highest, and with nitrogen can put it further. Its conduction edge passes over up to as many empty levels that are spread over fewer than ten atoms.", "run_times": ["r²SCAN and HSE06 on the channel's crystal in our DFT code (8 atoms): 8 s on 16 vCPUs (Intel Xeon).", "melt, quench and vibrations of the glass with PET-MAD, 6 runs (110 atoms): 3,032 to 3,095 s each on 4 vCPUs (AMD EPYC).", "r²SCAN relaxation of the glass in our DFT code, 6 runs (110 atoms): 83 to 278 s each on 16 vCPUs (AMD EPYC, Intel Xeon).", "levels of the glass in our DFT code, once with HSE06 and twice with dielectric-dependent PBE0, 6 runs (110 atoms): 227 to 669 s each on 16 vCPUs (AMD EPYC, Intel Xeon).", "melt and quench of the insulator on the channel with PET-MAD, 10 runs (290 atoms): 727 to 2,215 s each on 16 vCPUs (AMD EPYC, Intel Xeon).", "r²SCAN relaxation of the stack in our DFT code, 10 runs (386 atoms): 258 to 1,148 s each on 16 vCPUs (AMD EPYC, Intel Xeon)."]}